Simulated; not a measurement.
{"formula": "W3NiB3", "space_group": "Cmcm", "property": "surface energy and work function", "of": {"face": "(1 0 0)", "termination": "W3NiB3, with W3NiB3 at 1.59 Å beneath it as cut"}, "method": {"name": "r²SCAN on a slab", "program": "dft", "known_error": "In our r²SCAN tests, work functions were 0.2 eV too low on average and up to 0.7 (37 faces of 16 crystals), and five elements' mean surface energies within 21% of measurement; compounds' are untested."}, "notes": ["The slab has no spin, so any moment that Ni would take up at the face is left out.", "The surface stress is rough: in our test on one face of a metal, it went from 0.8 to 1.9 N/m with the mesh and the thickness.", "The cut breaks 31.1 W–B (2.30 to 2.36 Å), 26.6 W–W (2.84 to 3.19 Å), 8.9 Ni–B (2.08 Å) and 8.9 W–Ni (2.66 Å) bonds per nm², for the two new faces together.", "The slab is bare and stoichiometric. A learned potential (PET-OMat) chose its cut and starting positions, from which r²SCAN relaxed it. A reconstruction may have been missed, and no other thickness was tried.", "The values leave out spin–orbit coupling."], "structure": {"cell": {"a": 3.19, "b": 8.398, "c": 10.731}, "sites": [["W", "4c", 0, 0.0019, 0.25], ["W", "8f", 0, 0.2881, 0.1082], ["Ni", "4a", 0, 0, 0], ["B", "4c", 0, 0.7086, 0.25], ["B", "8f", 0, 0.4122, 0.6038]], "relaxed_in": "r²SCAN", "starting_structure": "a calculated one from the Materials Project", "slab": {"atoms": 98, "thickness_A": 11.2, "surface_cell": {"a": 8.4, "b": 10.73, "gamma": 90.0}}}, "values": {"surface_energy_J_per_m2": 4.1, "work_function_eV": 4.63, "tensile_surface_stress_averaged_over_directions_N_per_m": 3.1, "outer_atoms_move_out_from_slab_middle_A": {"W": -0.13, "Ni": -0.02, "B": -0.09}}, "ground_state": {"method": "r²SCAN", "program": "dft", "energy_above_hull_meV_per_atom": 0, "magnetic_order": "none"}, "run_times": {"this_property": ["The learned potential PET-OMat, first guess at the structure, which DFT may not use (14 atoms): 8 s on 4 vCPUs (Intel Xeon).", "The learned potential PET-OMat, screening and relaxations of candidate slabs, 4 runs: from 42 s (at most 112 atoms, 1 face) to 4.9 min (at most 112 atoms, 13 faces) on 16 vCPUs, summing to 7.7 min.", "r²SCAN relaxation in a fixed cell (70 atoms, 24 k-points, cell with vacuum, 7 steps): 5 s on one H100 GPU.", "r²SCAN relaxation in a fixed cell, 3 runs (cell with vacuum): from 20 s (14 atoms, 144 k-points, 5 steps) to 2.6 min (98 atoms, 20 k-points, 7 steps) on 16 vCPUs (AMD EPYC), summing to 3.6 min.", "r²SCAN single point (70 atoms, 54 k-points, cell with vacuum): 4 s on one H100 GPU.", "r²SCAN single point, 7 runs: from 20 s (14 atoms, 289 k-points, cell with vacuum) to 1.7 min (98 atoms, 42 k-points, cell with vacuum) on 16 vCPUs (AMD EPYC), summing to 5.4 min.", "Together these used 4.5 vCPU-hours and 10 s of an H100.", "These runs were for 4 cuts of its faces together."]}}